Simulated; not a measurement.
{"formula": "Ba5CmO6", "space_group": "C2/m", "property": "electric field gradients and quadrupole couplings", "method": {"name": "r²SCAN", "program": "dft", "known_error": "In our tests on 74 crystals, none a known magnet or with a U, 83 quadrupole couplings lay typically 10% from the measured ones, but small ones can be far off, and in four salts with nearly degenerate d orbitals Fe's Mössbauer splittings were mostly 1.6 to 3 times too large."}, "notes": ["The gradients are for atoms at rest. Vzz is the tensor's principal value of largest size. A coupling is the size of eQVzz/h, for the isotope's tabulated quadrupole moment Q (Stone, IAEA, INDC(NDS)-0833, 2021). A site's number counts its element's sites in the structure's order.", "Spin–orbit coupling is left out, which can move the gradients at and beside Cm. In our tests it moved some heavy elements' by next to nothing, and Bi's in Bi₂Se₃ by over half.", "The gradients are those of the magnetic state, whose order, uneven filling of the orbitals or slight distortion can give a site a gradient or an asymmetry that the structure's symmetry forbids. Where it makes a site's atoms differ, the largest is given. An NQR line leaves out the hyperfine field of that order, which would split it.", "The remaining notes are on the crystal's structure and ground state.", "Nearly all the compounds of Cm from which the hull is built are copies of like elements' compounds, so a missing competing phase is likelier than usual.", "Without a U, r²SCAN can turn an insulating oxide or halide with moments into a metal.", "r²SCAN can choose the wrong magnetic order in a metal."], "caution": "Some of these results are doubtful; see the notes after them.", "values": {"sites": {"Ba1": {"Vzz_1e21_V_per_m2": -18.6, "asymmetry": 0.51, "isotope": "137Ba", "quadrupole_coupling_size_MHz": 106, "highest_NQR_line_MHz": 55.4}, "Ba2": {"Vzz_1e21_V_per_m2": -10.8, "asymmetry": 0.48, "isotope": "137Ba", "quadrupole_coupling_size_MHz": 61.8, "highest_NQR_line_MHz": 32.1}, "Ba3": {"Vzz_1e21_V_per_m2": 10.5, "asymmetry": 0.12, "isotope": "137Ba", "quadrupole_coupling_size_MHz": 59.8, "highest_NQR_line_MHz": 30.0}, "Cm": {"Vzz_1e21_V_per_m2": null}, "O1": {"Vzz_1e21_V_per_m2": 1.32, "asymmetry": 0.34, "Vzz_axis": "towards a neighbouring Cm", "isotope": "17O", "quadrupole_coupling_size_MHz": 0.814, "highest_NQR_line_MHz": 0.239}, "O2": {"Vzz_1e21_V_per_m2": 1.41, "asymmetry": 0.18, "Vzz_axis": "towards a neighbouring Cm", "isotope": "17O", "quadrupole_coupling_size_MHz": 0.871, "highest_NQR_line_MHz": 0.26}}}, "structure": {"cell": {"a": 6.653, "b": 11.54, "c": 6.618, "beta": 109.4}, "sites": [["Ba", "2a", 0, 0, 0], ["Ba", "4g", 0, 0.334, 0], ["Ba", "4h", 0, 0.167, 0.5], ["Cm", "2d", 0, 0.5, 0.5], ["O", "4i", 0.2803, 0, 0.7322], ["O", "8j", 0.224, 0.3521, 0.7261]], "relaxed_in": "r²SCAN", "starting_structure": "a guess, made by putting other elements into another crystal's structure, with its cell estimated from like compounds, by learned potentials and a fit to DFT's volumes"}, "ground_state": {"method": "r²SCAN", "program": "dft", "energy_above_hull_meV_per_atom": 15, "magnetic_order": "antiferromagnetic", "kind_of_order_is_decided_in_this_method": false}, "notes_on_the_results": {"notes": ["In 10²¹ V/m², Vzz comes out as +6.17 (asymmetry 0.61) at Cm. That isn't given as a value, since the f shell may be partly filled, and this calculation can't be relied on for which of its orbitals are filled.", "By Löwdin's projections, O1's p orbital along the axis of Vzz holds 1.63 electrons, and the two across it 1.66 each on average; O2's p orbital along the axis of Vzz holds 1.64 electrons, and the two across it 1.66 each on average. These counts move charge from anions to cations, so they compare only between sites with like neighbours, and to about 0.03 electron. In our tests an imbalance of under 0.2 electron followed the gradient poorly.", "At Ba1, Ba2 and Ba3, a coarser mesh of k-points may change the gradient by up to a quarter, or by 0.04 × 10²¹ V/m² where it is small.", "The remaining notes are on the crystal's structure and ground state.", "The magnetic order is undecided, since the lowest states are too close to rank with confidence.", "The ground state's Fermi level lies about 0.7 eV above a gap of about 1.9 eV, with 2 electrons between them for every 24 atoms."]}, "run_times": {"this_property": ["r²SCAN single point with electric field gradients, 2 runs (24 atoms, spin-polarised): 2.1 min (196 k-points) and 3.3 min (448 k-points) on 16 vCPUs (Intel Xeon).", "r²SCAN single point (24 atoms, 256 k-points, spin-polarised): 4.0 min on 16 vCPUs (Intel Xeon).", "Together these used 2.5 vCPU-hours."]}}